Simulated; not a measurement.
{"formula": "TiRu5Ga4", "space_group": "P4/mmm", "property": "Bader charges", "method": {"name": "r²SCAN, with Bader's analysis of the density", "program": "our DFT code", "known_error": "In our tests on over 100 crystals, our DFT code's and VASP's mean charges of an element differed by 0.01 e in the median, and by about 0.3 e at most, in perchlorates, where our DFT code's match a calculation with all the electrons."}, "notes": ["Sites are numbered by element in the order of the structure's list, and are given only where an element's atoms differ by 0.05 e or more.", "A Bader charge is not an oxidation state: in a salt it's usually smaller, and in an alloy it also counts how the atoms share the space.", "Our own script averages the atoms' charges, and gives any maximum of the density on a bond between two like atoms of a non-metal or metalloid to those atoms.", "Electrons between the atoms, as in an electride, count as an atom's unless the density has a maximum there."], "caution": "The crystal's structure or ground state is in some doubt; see the notes after the results.", "structure": {"cell": {"a": 3.026, "c": 14.93}, "sites": [["Ti", "1a", 0, 0, 0], ["Ru", "1d", 0.5, 0.5, 0.5], ["Ru", "2h", 0.5, 0.5, 0.1015], ["Ru", "2h", 0.5, 0.5, 0.3002], ["Ga", "2g", 0, 0, 0.2011], ["Ga", "2g", 0, 0, 0.3999]], "relaxed_in": "r²SCAN", "starting_structure": "a calculated one from the Alexandria database"}, "values": {"mean_charges_e": {"Ti": 1.48, "Ru": -0.71, "Ga": 0.52}, "charges_of_unlike_sites_e": {"Ru1": -0.56, "Ru2": -0.93, "Ru3": -0.57, "Ga1": 0.49, "Ga2": 0.55}, "mean_basin_volumes_Å3": {"Ti": 8.8, "Ru": 16.8, "Ga": 11.0}}, "ground_state": {"method": "r²SCAN", "program": "our DFT code", "energy_above_hull_meV_per_atom": 40, "magnetic_order": "ferromagnetic", "kind_of_order_is_decided_in_this_method": false}, "notes_on_the_results": {"notes": ["The remaining notes are on the crystal's structure and ground state.", "The magnetic order is undecided, since the lowest states are too close to rank with confidence. DFT often gives a metal weak moments that the real one lacks, so this one's may not be real."]}, "run_times": {"this_property": ["Our DFT code, r²SCAN single point with Bader charges (10 atoms, 676 k-points, spin-polarised): 39 s on 16 vCPUs (AMD EPYC)."]}}